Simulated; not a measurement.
{"reaction": "SeH(CF3) → Se + CHF3", "what": "Reductive elimination of H–CF3 from hydrido(trifluoromethyl)selenium, in the gas", "ligands": {"CF3": "trifluoromethyl"}, "about": "Each species is calculated as one uncharged molecule in vacuum, in its lowest form found, whatever its form in a real solid, liquid or vapour. Molecules are chosen to fill series, and some have never been made.", "series": ["Reductive elimination of H–CF3 from MH(CF3), in the gas", "Reductive elimination of H–X from SeHX, in the gas"], "method": {"program": "The DFT code, in Gaussian basis sets, with all electrons and scalar relativity (X2C).", "structures": "Shapes, conformers and spins were searched with the learned potential OrbMol-v2. The lowest few of each spin were then relaxed in PBE0-D3(BJ), which also gave the harmonic vibrations. That used x2c-TZVPPall on C and H, and the energies' basis on other atoms.", "energies": "Single points on those structures, each with a search for lower electronic states, in x2c-TZVPPall (quadruple zeta from K on) with added diffuse functions, and with no counterpoise correction. Open shells are unrestricted, and so is a singlet where that lowers it. Each species has the spin that is lowest in ωB97M-V, which is the main method. ωB97M(2) is a double hybrid.", "CCSD(T)": "On restricted Hartree–Fock orbitals, in x2c-TZVPPall, plus MP2's change on going to x2c-QZVPPall with added diffuse functions. Hf to Hg instead have cc-pwCVTZ-PP and cc-pwCVQZ-PP, with core potentials. The valence is correlated, with any shells just under it, and the rest is frozen. It isn't extrapolated to a complete basis.", "thermal_terms": "An ideal gas at 1 bar, of rigid rotors with PBE0-D3(BJ)'s unscaled harmonic vibrations. The entropy of modes under about 100 cm⁻¹ is damped by Grimme's formula. Only one conformer counts, so entropies and free energies of floppy molecules are rough. All the methods share these terms, and the spin–orbit shift.", "charges_and_bond_orders": "Intrinsic charges and spin populations come from the DFT code's own form of intrinsic atomic orbitals, and bond orders are Wiberg–Mayer indices in similar orbitals.", "spin_orbit_coupling": "Only degenerate radicals' first-order lowering is counted, from their PBE0 orbitals, or for a free atom from the DFT code's built-in PBE atom."}, "check_against_measurements": "This reaction counts as unchecked, as the check had too few cases like it. On 16 measured enthalpies of reductive elimination (of H2, CH4, SiH4 or a halogen, mostly from groups 13 and 14), ωB97M-V is off by a mean of 11 kJ/mol (3.7%), and passes the marks that were set beforehand.", "check_of_the_search": "Of 139 random reactions that were searched again, with 2.5 times the effort and other random starts, 0 of 263 species and 2 of 32 saddles came out over 4 kJ/mol lower. The largest fall in a barrier was 41 kJ/mol (13%). The reaction enthalpies moved by a mean of 0.1 kJ/mol (0.04%). That leaves out 1 whose repeat hadn't ended.", "products_less_reactants": {"enthalpy_at_298_K_kJ_per_mol": {"ωB97M-V": 135.4, "PBE0-D3(BJ)": 144.2, "r²SCAN-D4": 151.7, "ωB97M(2)": 140.7, "CCSD(T)": 131.8}, "agreement": "The 5 values agree on its sign. They span 20 kJ/mol, or 15% of ωB97M-V's.", "its_parts_kJ_per_mol": {"ωB97M-V electronic energy": 137.2, "spin–orbit shift": -12.1, "PBE0-D3(BJ) zero-point energy": 9.1, "heating to 298 K": 1.2}, "PBE0-D3(BJ)_entropy_at_298_K_J_per_mol_K": 116, "ωB97M-V_Gibbs_energy_at_1_bar_kJ_per_mol": {"298 K": 101, "500 K": 78, "700 K": 56}, "D3(BJ)_dispersion's_part_of_PBE0's_value_kJ_per_mol": 5.1}, "barrier": {"path": "One step, in the reactant's spin, in which a hydrogen moves from the centre to the ligand, which leaves. No other mechanism was searched, and one may be faster. No saddle in the product's spin was searched, nor the crossing to it, so the real rate may be higher or lower by powers of ten.", "search": "It's the lowest found in 16 tries with the learned potential OrbMol-v2, refined in ωB97M-V. It was followed downhill to both sides in ωB97M-V too.", "check_against_measurements": "This reaction counts as unchecked, as the check had too few cases like it. A check on 9 measured activation energies (of β-hydride elimination from alkyls of B, Al and Ga, and of the decay of SiH4, Si2H6 and GeH4) missed its marks, as only 5 gave a saddle in PBE0. With ωB97M-V added for such saddles, 9 of the same cases give one, and ωB97M-V is off by a mean of 10 kJ/mol (6.3%), and most on Si2H6, whose saddle lies under its products. Its changes between like molecules are 83% off, and too few are clear for a verdict.", "notes": ["PBE0-D3(BJ) gave no saddle here that could be followed down to both sides, so for this barrier the structures and vibrations of the saddle and the reactants are ωB97M-V's.", "The saddle is a singlet, and leads to products of that spin or to their complex. Reaching the triplet product needs a change of spin, and a saddle in that spin may lie lower."], "from_the_separate_reactants_to_the_saddle_without_tunnelling": {"enthalpy_at_298_K_kJ_per_mol": {"ωB97M-V": 259.8, "PBE0-D3(BJ)": 258.7, "r²SCAN-D4": 256.3, "ωB97M(2)": 263.0, "CCSD(T)": 260.9}, "agreement": "The 5 values agree on its sign. They span 7 kJ/mol, or 3% of ωB97M-V's.", "its_parts_kJ_per_mol": {"ωB97M-V electronic energy": 263.6, "spin–orbit shift": 0.0, "ωB97M-V zero-point energy": -2.6, "heating to 298 K": -1.3}, "ωB97M-V_entropy_at_298_K_J_per_mol_K": -3, "ωB97M-V_Gibbs_energy_at_1_bar_kJ_per_mol": {"298 K": 261, "500 K": 262, "700 K": 264}, "D3(BJ)_dispersion's_part_of_PBE0's_value_kJ_per_mol": 0.2}, "saddle_in_ωB97M-V_with_PBE0's_charges_and_orders": {"imaginary_wavenumber_cm⁻¹": 690, "breaking": [{"bond": "Se–H", "length_Å": 1.632, "order": 0.38}, {"bond": "Se–C", "length_Å": 2.487, "order": 0.38}], "forming": [{"bond": "C–H", "length_Å": 1.239, "order": 0.54}], "moving_hydrogen's_intrinsic_charge_e": 0.15, "centre's_intrinsic_charge_e": -0.17, "atoms_Å": "Se 0.000 0.000 0.000; H -0.670 -0.321 -1.454; F 0.807 0.437 -2.834; C -0.435 0.430 -2.411; F -1.184 -0.264 -3.271; F -0.915 1.646 -2.309"}}, "rates": {"method": "Transition-state theory for this one path, with no tunnelling or recrossing. It's capped where the step or its reverse would outrun the collisions of hard spheres 5 Å across. No saddle in the product's spin was searched, nor the crossing to it, so the real rate may be higher or lower by powers of ten. It's the forward rate alone, in the high-pressure limit, so a small molecule at a reactor's pressure can be far slower, and a surface far faster. The rates aren't checked against measurements, and an error of 10 kJ/mol changes one 8-fold at 300 °C. The methods share their entropies, whose error can be tenfold too, and isn't in the spread.", "200 °C": {"log10_of_the_rate_per_s": {"ωB97M-V": -15.9, "PBE0-D3(BJ)": -15.8, "r²SCAN-D4": -15.5, "ωB97M(2)": -16.3, "CCSD(T)": -16.0}, "spread_across_methods_in_powers_of_ten": 0.8, "in_ωB97M-V": {"set_by": "the saddle", "ΔH_kJ_per_mol": 258, "log10_of_the_prefactor_of_exp(−ΔH/RT)_per_s": 12.6}}, "300 °C": {"log10_of_the_rate_per_s": {"ωB97M-V": -10.9, "PBE0-D3(BJ)": -10.8, "r²SCAN-D4": -10.6, "ωB97M(2)": -11.2, "CCSD(T)": -11.0}, "spread_across_methods_in_powers_of_ten": 0.6, "in_ωB97M-V": {"set_by": "the saddle", "ΔH_kJ_per_mol": 257, "log10_of_the_prefactor_of_exp(−ΔH/RT)_per_s": 12.6}}, "400 °C": {"log10_of_the_rate_per_s": {"ωB97M-V": -7.3, "PBE0-D3(BJ)": -7.2, "r²SCAN-D4": -7.1, "ωB97M(2)": -7.6, "CCSD(T)": -7.4}, "spread_across_methods_in_powers_of_ten": 0.5, "in_ωB97M-V": {"set_by": "the saddle", "ΔH_kJ_per_mol": 256, "log10_of_the_prefactor_of_exp(−ΔH/RT)_per_s": 12.5}}}, "species": [{"species": "SeH(CF3)", "name": "hydrido(trifluoromethyl)selenium", "formula": "CHF3Se", "spin": "singlet", "starts_relaxed": {"by the learned potential": 24, "by DFT, until clearly higher": 4}, "in_PBE0-D3(BJ)": {"bonds_to_the_centre": [{"ligand": "H", "count": 1, "distances_Å": {"Se–H": 1.465}, "bond_order": 0.97, "relaxed_force_constant_N_per_m": 350, "ligand's_intrinsic_charge_e": 0.09}, {"ligand": "CF3", "count": 1, "distances_Å": {"Se–C": 1.957}, "bond_order": 0.97, "relaxed_force_constant_N_per_m": 253, "ligand's_intrinsic_charge_e": -0.1}], "angles_degrees": {"C–Se–H": [92]}, "centre's_charge_e": {"intrinsic": 0.01, "Bader": 0.28}, "dipole_moment_D": 1.39, "highest_filled_level_eV": -7.67, "orbital_gap_eV": 6.76, "zero_point_energy_kJ_per_mol": 57.5, "entropy_at_298_K_J_per_mol_K": 320, "strongest_harmonic_infrared_bands_[cm⁻¹,km/mol]": [[757, 19], [791, 18], [1125, 437], [1181, 238], [1200, 220]], "atoms_Å": "Se 0.000 0.000 0.000; H -1.454 -0.098 0.150; F 1.052 0.856 -2.316; C -0.174 0.649 -1.838; F -0.787 -0.226 -2.633; F -0.849 1.793 -1.915"}}, {"species": "Se", "name": "selenium atom", "formula": "Se", "spin": "triplet", "⟨S²⟩_in_ωB97M-V": 2.003, "spins_tried": ["singlet", "triplet"], "electronic_energies_of_other_low_spins_over_this_one_kJ_per_mol": {"broken-symmetry singlet (a mixture of spins, with ⟨S²⟩ = 1.01 in ωB97M-V)": {"ωB97M-V": 37.3, "PBE0-D3(BJ)": 37.9, "r²SCAN-D4": 34.9, "ωB97M(2)": 42.4}}, "in_PBE0-D3(BJ)": {"centre's_intrinsic_spin_population": 2.0, "dipole_moment_D": 0.0, "highest_filled_level_eV": -6.86, "orbital_gap_eV": 2.66, "zero_point_energy_kJ_per_mol": 0.0, "entropy_at_298_K_J_per_mol_K": 177, "atoms_Å": "Se 0.000 0.000 0.000"}}, {"species": "CHF3", "name": "trifluoromethane", "formula": "CHF3", "smiles": "FC(F)F", "spin": "singlet"}], "run_times": ["search over shapes, conformers and spins, with the learned potential OrbMol-v2, 2 runs (5 to 6 atoms): 18 to 20 s each on 4 vCPUs (AMD EPYC).", "PBE0-D3(BJ) relaxations and vibrations, in the DFT code, 3 runs (1 to 6 atoms): 22 to 168 s each on 4 vCPUs (AMD EPYC).", "single points in four functionals, with PBE0's charges and bond orders, in the DFT code, 6 runs (1 to 6 atoms): 11 to 103 s each on 4 vCPUs (AMD EPYC).", "CCSD(T) in a triple-zeta basis, and MP2 in a quadruple-zeta one, in the DFT code, 3 runs (6 atoms): 25 to 33 s each on 8 vCPUs (AMD EPYC).", "CCSD(T) in a triple-zeta basis, and MP2 in a quadruple-zeta one, in the DFT code, 2 runs (1 to 5 atoms): 7 to 17 s each on 4 vCPUs (AMD EPYC).", "search for the saddle point, with the learned potential OrbMol-v2 (6 atoms): 47 s on 4 vCPUs (AMD EPYC).", "PBE0-D3(BJ) saddle search and vibrations, in the DFT code (6 atoms): 210 s on 4 vCPUs (AMD EPYC).", "ωB97M-V saddle search, relaxations and vibrations, in the DFT code (6 atoms): 1,113 s on 4 vCPUs (AMD EPYC)."]}